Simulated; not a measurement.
{"series": "A molecule breaks one of a surface atom's bonds (the etchant: HX; the proton's relay: none; the surface: Si₀.₅Ge₀.₅(100)-(2×1), with one X on each dimer atom; the site: atom 50, (*Si)GeX₃; the bond: to *Si (a back bond); the atom's end groups: X₃; the atom's bonds to the solid: 1; the earlier steps: 2 × X₂)", "what_changes": "the halogen X", "about": "These values are gathered from the members' own records, and the series may have further members that aren't given here. A pair of members is compared in the methods that have both. The methods disagree on it if two put it in opposite orders, each by more than any stated margin, and it's otherwise too close to tell if one is within that margin. Signs are counted likewise. A percentage is null where the mean size is within the margin. Agreement between methods doesn't show that they're right.", "quantities": [{"quantity": "the adsorption energy, in eV", "methods_and_checks": ["Plane-wave PAW DFT on slabs in the DFT code, with no zero-point terms. A learned potential proposed the structures, r²SCAN+rVV10 converged them, and any other method is a single point on those. Where 17 saddles from the same search were set against experiments, mostly for small molecules on silicon and metals, r²SCAN+rVV10's energy from the gas was off by 0.38 eV on average (70% of their mean size), and too low in 16. Against seven measured activation energies of eliminations from silanes, halodisilanes and germanes in the gas, r²SCAN+rVV10 with zero-point terms was off by 0.18 eV on average (8%), and missed our mark on the changes between like reactions (0.28 eV off, or about 100% of their mean size). On those molecules ωB97M-V (7%) and CCSD(T) (5%) met our marks. The highest step of one atom's removal didn't predict the measured activation energies of eight whole etches of Si and SiO₂, and missed our mark. Three of those, all by halogens or their atoms, had a stage for which no path to a stable product was found, and the other five were off by 0.8 eV on average (about 80%). RPBE has no dispersion term, so can put a state that dispersion binds, as it does a large adsorbed molecule, far too high. The methods' agreement is therefore also counted without it. A value “on a cluster” is a hybrid's on the slab, corrected to the named method on a cluster that is cut from it, and so isn't independent of that hybrid's."], "members": [{"member": "F", "note": "Its own record lists a doubt. Earlier steps left its group in a pit, and the value includes the relief of any strain there.", "r²SCAN+rVV10": -0.39, "CCSD(T) on a cluster": -0.3, "HSE06-D3(BJ)": -0.25, "rev-vdW-DF2": -0.27, "RPBE": 0.11, "ωB97M-V": -0.34}, {"member": "Cl", "note": "Its own record lists a doubt. Its path starts with one bond already parted, for which no saddle was located. Earlier steps left its group in a pit, and the value includes the relief of any strain there. Its layer is crowded, and the value includes that strain or its relief.", "r²SCAN+rVV10": -0.21, "CCSD(T) on a cluster": -0.2, "HSE06-D3(BJ)": -0.22, "rev-vdW-DF2": -0.2, "RPBE": 0.04, "ωB97M-V on a cluster": -0.2}], "agreement": {"margin": 0.03, "all methods but CCSD(T) on a cluster and RPBE and ωB97M-V on a cluster": {"on_each_member's_sign": {"agree": 2, "disagree": 0}, "on_each_pair's_order": {"agree": 0, "disagree": 0, "too_close_to_tell": 1}}, "all methods": {"on_each_member's_sign": {"agree": 0, "disagree": 2}, "on_each_pair's_order": {"agree": 0, "disagree": 1}}, "HSE06-D3(BJ) against r²SCAN+rVV10": {"on_each_member's_sign": {"agree": 2, "disagree": 0}, "on_each_pair's_order": {"agree": 0, "disagree": 0, "too_close_to_tell": 1}, "mean_difference": 0.065, "mean_absolute_difference_as_percent_of_the_mean_size": 25.0, "mean_absolute_difference_in_changes_between_members_as_percent_of_their_mean_size": 83.3}, "rev-vdW-DF2 against r²SCAN+rVV10": {"on_each_member's_sign": {"agree": 2, "disagree": 0}, "on_each_pair's_order": {"agree": 1, "disagree": 0}, "mean_difference": 0.065, "mean_absolute_difference_as_percent_of_the_mean_size": 21.7, "mean_absolute_difference_in_changes_between_members_as_percent_of_their_mean_size": 61.1}, "CCSD(T) on a cluster against r²SCAN+rVV10": {"on_each_member's_sign": {"agree": 2, "disagree": 0}, "on_each_pair's_order": {"agree": 1, "disagree": 0}, "mean_difference": 0.05, "mean_absolute_difference_as_percent_of_the_mean_size": 16.7, "mean_absolute_difference_in_changes_between_members_as_percent_of_their_mean_size": 44.4}, "RPBE against r²SCAN+rVV10": {"on_each_member's_sign": {"agree": 0, "disagree": 2}, "on_each_pair's_order": {"agree": 0, "disagree": 1}, "mean_difference": 0.375, "mean_absolute_difference_as_percent_of_the_mean_size": 125.0, "mean_absolute_difference_in_changes_between_members_as_percent_of_their_mean_size": 138.9}}}, {"quantity": "the reaction energy, in eV", "methods_and_checks": ["Plane-wave PAW DFT on slabs in the DFT code, with no zero-point terms. A learned potential proposed the structures, r²SCAN+rVV10 converged them, and any other method is a single point on those. Where 17 saddles from the same search were set against experiments, mostly for small molecules on silicon and metals, r²SCAN+rVV10's energy from the gas was off by 0.38 eV on average (70% of their mean size), and too low in 16. Against seven measured activation energies of eliminations from silanes, halodisilanes and germanes in the gas, r²SCAN+rVV10 with zero-point terms was off by 0.18 eV on average (8%), and missed our mark on the changes between like reactions (0.28 eV off, or about 100% of their mean size). On those molecules ωB97M-V (7%) and CCSD(T) (5%) met our marks. The highest step of one atom's removal didn't predict the measured activation energies of eight whole etches of Si and SiO₂, and missed our mark. Three of those, all by halogens or their atoms, had a stage for which no path to a stable product was found, and the other five were off by 0.8 eV on average (about 80%). RPBE has no dispersion term, so can put a state that dispersion binds, as it does a large adsorbed molecule, far too high. The methods' agreement is therefore also counted without it. A value “on a cluster” is a hybrid's on the slab, corrected to the named method on a cluster that is cut from it, and so isn't independent of that hybrid's."], "members": [{"member": "F", "note": "Its own record lists a doubt. Earlier steps left its group in a pit, and the value includes the relief of any strain there.", "r²SCAN+rVV10": 0.05, "CCSD(T) on a cluster": -0.03, "HSE06-D3(BJ)": 0.02, "rev-vdW-DF2": 0.0, "RPBE": -0.8, "ωB97M-V": 0.06}, {"member": "Cl", "note": "Its own record lists a doubt. Earlier steps left its group in a pit, and the value includes the relief of any strain there. Its layer is crowded, and the value includes that strain or its relief.", "r²SCAN+rVV10": -1.87, "CCSD(T) on a cluster": -1.83, "HSE06-D3(BJ)": -1.67, "rev-vdW-DF2": -1.68, "RPBE": -3.26, "ωB97M-V on a cluster": -1.83}], "agreement": {"margin": 0.03, "all methods but CCSD(T) on a cluster and RPBE and ωB97M-V on a cluster": {"on_each_member's_sign": {"agree": 1, "disagree": 0, "too_close_to_tell": 1}, "on_each_pair's_order": {"agree": 1, "disagree": 0}}, "all methods": {"on_each_member's_sign": {"agree": 1, "disagree": 1}, "on_each_pair's_order": {"agree": 1, "disagree": 0}}, "HSE06-D3(BJ) against r²SCAN+rVV10": {"on_each_member's_sign": {"agree": 1, "disagree": 0, "too_close_to_tell": 1}, "on_each_pair's_order": {"agree": 1, "disagree": 0}, "mean_difference": 0.085, "mean_absolute_difference_as_percent_of_the_mean_size": 12.0, "mean_absolute_difference_in_changes_between_members_as_percent_of_their_mean_size": 12.0}, "rev-vdW-DF2 against r²SCAN+rVV10": {"on_each_member's_sign": {"agree": 1, "disagree": 0, "too_close_to_tell": 1}, "on_each_pair's_order": {"agree": 1, "disagree": 0}, "mean_difference": 0.07, "mean_absolute_difference_as_percent_of_the_mean_size": 12.5, "mean_absolute_difference_in_changes_between_members_as_percent_of_their_mean_size": 12.5}, "CCSD(T) on a cluster against r²SCAN+rVV10": {"on_each_member's_sign": {"agree": 1, "disagree": 0, "too_close_to_tell": 1}, "on_each_pair's_order": {"agree": 1, "disagree": 0}, "mean_difference": -0.02, "mean_absolute_difference_as_percent_of_the_mean_size": 6.3, "mean_absolute_difference_in_changes_between_members_as_percent_of_their_mean_size": 6.3}, "RPBE against r²SCAN+rVV10": {"on_each_member's_sign": {"agree": 1, "disagree": 1}, "on_each_pair's_order": {"agree": 1, "disagree": 0}, "mean_difference": -1.12, "mean_absolute_difference_as_percent_of_the_mean_size": 116.7, "mean_absolute_difference_in_changes_between_members_as_percent_of_their_mean_size": 28.1}}}]}